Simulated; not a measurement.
{"formula": "Cu2MoO4(SeO3)", "space_group": "P2_1/c", "property": "band gap", "method": {"name": "HSE06, without phonons or spin–orbit coupling", "program": "dft", "known_error": "In our tests on nine magnetic oxides of copper, HSE06's gap was always wider than the measured one, by 1.4 eV on average."}, "notes": ["Excitations within a partly filled d shell can absorb light far below this gap.", "Coordinates of k are in the reciprocal axes of the conventional cell.", "The remaining notes are on the crystal's structure and ground state.", "r²SCAN binds monovalent Cu in oxides too weakly against divalent Cu and the metal, by about 0.1 eV for each Cu atom in our test against measurement. So it makes Cu₂O unstable against CuO and Cu, though the real one is stable.", "r²SCAN+rVV10 can choose the wrong magnetic order, or give one to a crystal that really has none."], "structure": {"cell": {"a": 8.055, "b": 8.986, "c": 8.349, "beta": 104.83}, "sites": [["Cu", "4e", 0.1858, 0.008, 0.4728], ["Cu", "4e", 0.1882, 0.0073, 0.1192], ["Mo", "4e", 0.3792, 0.7082, 0.343], ["Se", "4e", 0.184, 0.1736, 0.7952], ["O", "4e", 0.0645, 0.1146, 0.6065], ["O", "4e", 0.0646, 0.109, 0.9222], ["O", "4e", 0.1129, 0.1418, 0.2788], ["O", "4e", 0.2832, 0.6053, 0.8206], ["O", "4e", 0.3192, 0.6022, 0.16], ["O", "4e", 0.3275, 0.6075, 0.5047], ["O", "4e", 0.3995, 0.2295, 0.1071]], "relaxed_in": "r²SCAN+rVV10", "starting_structure": "a measured one from the Crystallography Open Database"}, "values": {"band_gap_eV": 3.46, "gap_type": "indirect", "valence_top_at": "Γ", "conduction_bottom_at": "zone-boundary point k = (0, 0, 0.5)", "least_direct_gap_eV": 3.51, "least_direct_gap_at": "Γ", "sizes_of_the_largest_moments_within_atomic_spheres_μB": {"Cu": 0.77}}, "ground_state": {"method": "r²SCAN+rVV10", "program": "dft", "energy_above_hull_meV_per_atom": 19, "band_gap_eV": 1.21, "magnetic_order": "antiferromagnetic"}, "run_times": {"this_property": ["HSE06 single point with band energies (44 atoms, 12 k-points, bands at 6 k-points, spin-polarised): 2.0 min on 32 vCPUs (AMD EPYC)."]}}